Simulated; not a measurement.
{"material": "amorphous Si₀.₉Mg₀.₁O₁.₉ on SiGe₃", "family": "amorphous insulators on silicon, germanium and other cubic channels", "design": {"channel": "SiGe3", "host": "Si", "guest": "Mg", "share": 0.1, "nitrogen": 0}, "what": "one cell of amorphous Si₀.₉Mg₀.₁O₁.₉", "formula": "Mg4O76Si36", "method": "Quenched from the melt with the learned potential PET-MAD, which also gave the vibrations, and relaxed with its cell in r²SCAN (our DFT code). The gap with vibrations is from one snapshot, so its difference from the gap at rest is noisy. A gap is at Γ. It passes over one filled level for every 20 anions, and up to as many empty ones that are spread over fewer than ten atoms. The optical permittivity is from r²SCAN in VASP.", "check_against_measurements": {"summary": "This method failed its check, against internal photoemission from one group on 12 channels and photoemission from seven groups on silicon. Between channels, a change in the insulator's conduction edge over the channel's valence edge was 0.68 eV off (root mean square), where 0.5 was allowed and predicting no change gives 0.70. A change of insulator was 0.69 eV off for electrons, against 0.64, and 0.87 for holes, against 0.92. Without silica, both were about twice as far off as predicting no change. Against internal photoemission, the conduction edges of insulators other than silica lay 0.5 eV too low on silicon, on average, and 0.5 eV too high on germanium. Barriers for holes were 0.7 eV too high on average, and Al₂O₃'s and HfO₂'s on silicon 0.9 to 2.3 eV too high. Nine of the alloy channels weren't compared, SiGe among them. The channel's gap, which the barrier for electrons subtracts, is unchecked, as are the density, the permittivity and the bonds.", "properties": {}}, "caveats": ["By our own rule, a cell is partly crystallised if its cations' strongest Bragg peak is over half a perfect crystal's. Glassy ones have 0.15 to 0.4 of it, and some lie between.", "The hybrid's gaps of these glasses can miss those of real films by about 2 eV either way. Silica's is 9.9 eV against a measured 8.9 (Afanas'ev and Stesmans, 2000)."], "quench_ps": 13.8, "partly_crystallised": false, "density_g_cm3": 2.171, "optical_permittivity_zz": 2.115, "gap_ev": {"r2scan": 5.187, "hse06": 6.28, "dielectric_dependent_pbe0": 9.328, "dielectric_dependent_pbe0_with_vibrations": 9.177}, "cations": {"Mg": {"anions_around": 4.0, "median_bond_angstrom": 1.943}, "Si": {"anions_around": 4.0, "median_bond_angstrom": 1.617}}, "largest_force_left_ev_angstrom": 0.025, "structure_from_learned_potential": {"lattice_angstrom": [[12.111, 0.0, 0.0], [0.0, 12.111, 0.0], [0.0, 0.0, 12.111]], "sites_fractional": [["O", 0.4315, 0.2919, 0.1896], ["O", 0.7354, 0.5876, 0.8403], ["O", 0.5453, 0.0495, 0.9116], ["O", 0.36, 0.6603, 0.308], ["Si", 0.1664, 0.2722, 0.6065], ["O", 0.4028, 0.1464, 0.0284], ["O", 0.3795, 0.0836, 0.56], ["Si", 0.0465, 0.9172, 0.7315], ["Si", 0.7102, 0.3173, 0.0236], ["Si", 0.7977, 0.6955, 0.4585], ["O", 0.8715, 0.3028, 0.731], ["Si", 0.8877, 0.9235, 0.5279], ["Si", 0.2303, 0.9645, 0.2867], ["O", 0.1561, 0.992, 0.7503], ["Si", 0.825, 0.9356, 0.7978], ["O", 0.2295, 0.7305, 0.149], ["Si", 0.8232, 0.4574, 0.4382], ["Si", 0.6288, 0.5445, 0.9133], ["Si", 0.8879, 0.3143, 0.8606], ["Si", 0.3399, 0.7558, 0.2174], ["O", 0.906, 0.6479, 0.9545], ["O", 0.9569, 0.9304, 0.8303], ["O", 0.5754, 0.8348, 0.9433], ["O", 0.7661, 0.9739, 0.5488], ["Si", 0.4825, 0.5815, 0.7135], ["Si", 0.063, 0.6581, 0.7019], ["O", 0.5408, 0.5723, 0.2296], ["O", 0.9192, 0.8173, 0.2799], ["O", 0.5959, 0.6278, 0.0176], ["O", 0.2243, 0.3085, 0.272], ["O", 0.1405, 0.6798, 0.9609], ["Mg", 0.4915, 0.0587, 0.6674], ["O", 0.5124, 0.5898, 0.4418], ["O", 0.0355, 0.2561, 0.601], ["O", 0.0818, 0.7867, 0.7193], ["O", 0.9832, 0.0061, 0.206], ["Si", 0.4121, 0.0497, 0.9368], ["Si", 0.3578, 0.3179, 0.2977], ["O", 0.1628, 0.5894, 0.7756], ["O", 0.3633, 0.0761, 0.807], ["O", 0.5782, 0.9289, 0.7387], ["O", 0.8021, 0.0549, 0.7403], ["O", 0.3511, 0.5522, 0.677], ["O", 0.7424, 0.9434, 0.9086], ["O", 0.2192, 0.2273, 0.4954], ["Si", 0.9029, 0.6367, 0.0876], ["O", 0.845, 0.4045, 0.3188], ["O", 0.7178, 0.8937, 0.19], ["O", 0.3874, 0.4445, 0.3344], ["O", 0.2664, 0.4966, 0.913], ["O", 0.1918, 0.1474, 0.9029], ["O", 0.1935, 0.0139, 0.1664], ["Si", 0.3223, 0.4502, 0.0232], ["Si", 0.1184, 0.7387, 0.0782], ["O", 0.9366, 0.9806, 0.4178], ["O", 0.6913, 0.4657, 0.4611], ["Si", 0.792, 0.8, 0.2399], ["O", 0.0182, 0.3739, 0.1956], ["O", 0.4446, 0.7433, 0.1268], ["O", 0.8999, 0.4471, 0.8821], ["O", 0.1211, 0.8961, 0.3308], ["Mg", 0.6452, 0.7916, 0.6747], ["Si", 0.8858, 0.4008, 0.1928], ["O", 0.6669, 0.4362, 0.9796], ["Mg", 0.4208, 0.8015, 0.9604], ["O", 0.6244, 0.1308, 0.6261], ["O", 0.134, 0.2407, 0.0819], ["O", 0.869, 0.5183, 0.1326], ["O", 0.3406, 0.6996, 0.8741], ["O", 0.8831, 0.3871, 0.5319], ["O", 0.5602, 0.5048, 0.6316], ["O", 0.781, 0.2642, 0.9233], ["O", 0.2176, 0.2013, 0.7049], ["O", 0.6924, 0.6675, 0.543], ["Si", 0.991, 0.9253, 0.3116], ["Si", 0.2223, 0.5286, 0.6586], ["Si", 0.3209, 0.1432, 0.4612], ["Si", 0.6074, 0.94, 0.8673], ["O", 0.0314, 0.0673, 0.0119], ["O", 0.3981, 0.5456, 0.0756], ["Si", 0.1459, 0.3402, 0.1679], ["Si", 0.905, 0.2779, 0.6049], ["O", 0.0221, 0.6675, 0.1368], ["Si", 0.5016, 0.6187, 0.1113], ["O", 0.5205, 0.5333, 0.8363], ["Si", 0.87, 0.5729, 0.8501], ["O", 0.1964, 0.4026, 0.6332], ["O", 0.9997, 0.2566, 0.9054], ["O", 0.806, 0.7231, 0.1239], ["Si", 0.4633, 0.2577, 0.0655], ["Si", 0.2307, 0.0987, 0.7859], ["O", 0.7895, 0.8273, 0.7327], ["Si", 0.4489, 0.562, 0.3297], ["O", 0.356, 0.9401, 0.9765], ["O", 0.8323, 0.1765, 0.5625], ["O", 0.4037, 0.3514, 0.9893], ["O", 0.0759, 0.8631, 0.0624], ["O", 0.9441, 0.6113, 0.7421], ["O", 0.5974, 0.2525, 0.0543], ["O", 0.7401, 0.7291, 0.3422], ["Si", 0.2379, 0.6245, 0.8893], ["O", 0.9833, 0.9478, 0.6183], ["O", 0.3958, 0.2303, 0.389], ["O", 0.7993, 0.3221, 0.1258], ["Si", 0.746, 0.0894, 0.6213], ["Si", 0.0862, 0.1818, 0.9736], ["Mg", 0.7048, 0.8412, 0.0405], ["O", 0.3313, 0.8762, 0.2706], ["O", 0.2676, 0.057, 0.3712], ["O", 0.8695, 0.5838, 0.4443], ["Si", 0.6128, 0.5552, 0.5214], ["O", 0.1275, 0.6053, 0.5929], ["O", 0.2187, 0.4348, 0.1065], ["O", 0.8741, 0.7902, 0.5107], ["O", 0.5153, 0.705, 0.6948], ["Si", 0.0741, 0.9888, 0.1091]]}, "structure_after_r2scan": {"lattice_angstrom": [[11.633, 0.022, -0.235], [0.022, 12.264, -0.122], [-0.235, -0.122, 12.468]], "sites_fractional": [["O", 0.442, 0.2665, 0.1983], ["O", 0.7286, 0.5823, 0.8408], ["O", 0.5566, 0.0483, 0.921], ["O", 0.3568, 0.6608, 0.2893], ["Si", 0.1671, 0.269, 0.6136], ["O", 0.3965, 0.1473, 0.0206], ["O", 0.3828, 0.0879, 0.5598], ["Si", 0.0562, 0.9109, 0.7235], ["Si", 0.7058, 0.3193, 0.0176], ["Si", 0.7945, 0.6936, 0.4539], ["O", 0.8587, 0.3094, 0.7272], ["Si", 0.8861, 0.9209, 0.5251], ["Si", 0.2394, 0.9694, 0.2888], ["O", 0.1741, 0.9802, 0.7353], ["Si", 0.8369, 0.9391, 0.796], ["O", 0.2371, 0.7557, 0.1317], ["Si", 0.8191, 0.4568, 0.4342], ["Si", 0.6205, 0.5413, 0.9102], ["Si", 0.8829, 0.3138, 0.8544], ["Si", 0.348, 0.7645, 0.211], ["O", 0.9009, 0.6383, 0.9631], ["O", 0.9758, 0.9347, 0.8247], ["O", 0.5907, 0.8365, 0.9438], ["O", 0.7627, 0.9737, 0.5512], ["Si", 0.484, 0.5811, 0.709], ["Si", 0.0561, 0.6533, 0.7065], ["O", 0.5488, 0.5741, 0.2255], ["O", 0.9276, 0.8116, 0.2835], ["O", 0.5874, 0.6254, 0.0103], ["O", 0.2287, 0.2943, 0.2637], ["O", 0.134, 0.698, 0.9503], ["Mg", 0.4881, 0.0587, 0.6763], ["O", 0.4991, 0.5902, 0.4339], ["O", 0.0308, 0.2587, 0.6079], ["O", 0.082, 0.7799, 0.7139], ["O", 0.9771, 0.0036, 0.2131], ["Si", 0.4175, 0.0485, 0.9364], ["Si", 0.3658, 0.3113, 0.2959], ["O", 0.1647, 0.5891, 0.7776], ["O", 0.3704, 0.0773, 0.8089], ["O", 0.5789, 0.9301, 0.7462], ["O", 0.8133, 0.0555, 0.7387], ["O", 0.3481, 0.5568, 0.6695], ["O", 0.7595, 0.9477, 0.9064], ["O", 0.2167, 0.2272, 0.5028], ["Si", 0.9066, 0.6327, 0.0926], ["O", 0.8433, 0.4049, 0.3177], ["O", 0.7242, 0.8926, 0.1916], ["O", 0.3918, 0.4422, 0.3114], ["O", 0.2431, 0.5003, 0.9325], ["O", 0.1787, 0.1217, 0.8976], ["O", 0.194, 0.0128, 0.1708], ["Si", 0.3075, 0.4582, 0.0398], ["Si", 0.1157, 0.7529, 0.0676], ["O", 0.9318, 0.9753, 0.4178], ["O", 0.6818, 0.468, 0.4504], ["Si", 0.7943, 0.7951, 0.2413], ["O", 0.0147, 0.3534, 0.1974], ["O", 0.458, 0.7494, 0.1285], ["O", 0.9025, 0.4433, 0.8827], ["O", 0.1298, 0.904, 0.336], ["Mg", 0.646, 0.794, 0.6787], ["Si", 0.8839, 0.3988, 0.1957], ["O", 0.6607, 0.4372, 0.9778], ["Mg", 0.4307, 0.8002, 0.9615], ["O", 0.622, 0.13, 0.6375], ["O", 0.1474, 0.2533, 0.0616], ["O", 0.8809, 0.5181, 0.1434], ["O", 0.3482, 0.6889, 0.8855], ["O", 0.8738, 0.3851, 0.5292], ["O", 0.5602, 0.5107, 0.6225], ["O", 0.7752, 0.2676, 0.9184], ["O", 0.2165, 0.1966, 0.7106], ["O", 0.6868, 0.669, 0.5338], ["Si", 0.9926, 0.9247, 0.3152], ["Si", 0.2166, 0.5239, 0.6626], ["Si", 0.3254, 0.1508, 0.4636], ["Si", 0.6168, 0.9406, 0.871], ["O", 0.0209, 0.0818, 0.0303], ["O", 0.3889, 0.556, 0.0822], ["Si", 0.1463, 0.3347, 0.1647], ["Si", 0.8955, 0.2815, 0.6056], ["O", 0.0325, 0.6736, 0.1311], ["Si", 0.5044, 0.6218, 0.1108], ["O", 0.5135, 0.5237, 0.8259], ["Si", 0.8673, 0.5675, 0.8564], ["O", 0.2002, 0.3966, 0.6449], ["O", 0.997, 0.2488, 0.8945], ["O", 0.8061, 0.718, 0.1282], ["Si", 0.4568, 0.2546, 0.0709], ["Si", 0.2315, 0.0921, 0.7838], ["O", 0.7981, 0.8309, 0.7328], ["Si", 0.4479, 0.5622, 0.3154], ["O", 0.3619, 0.9385, 0.9686], ["O", 0.8273, 0.1755, 0.564], ["O", 0.3882, 0.3556, 0.0147], ["O", 0.0591, 0.8728, 0.0598], ["O", 0.9375, 0.6109, 0.7534], ["O", 0.5926, 0.2539, 0.0471], ["O", 0.7384, 0.7275, 0.3379], ["Si", 0.234, 0.6259, 0.8957], ["O", 0.9883, 0.9438, 0.614], ["O", 0.3997, 0.2431, 0.4009], ["O", 0.7946, 0.3268, 0.1216], ["Si", 0.7468, 0.0879, 0.6245], ["Si", 0.084, 0.1784, 0.9698], ["Mg", 0.7239, 0.8521, 0.0425], ["O", 0.3436, 0.8804, 0.2733], ["O", 0.2787, 0.0673, 0.3668], ["O", 0.8684, 0.5816, 0.4439], ["Si", 0.6054, 0.5573, 0.5131], ["O", 0.1099, 0.5915, 0.6005], ["O", 0.2084, 0.4446, 0.1256], ["O", 0.8718, 0.7892, 0.5084], ["O", 0.5193, 0.7037, 0.7037], ["Si", 0.0657, 0.9941, 0.1161]]}, "run_times": ["r²SCAN and HSE06 on the channel's crystal in our DFT code (8 atoms): 227 s on 16 vCPUs (AMD EPYC).", "melt, quench and vibrations of the glass with PET-MAD, 6 runs (116 atoms): 1,085 to 1,237 s each on 4 vCPUs (Intel Xeon).", "r²SCAN relaxation of the glass in our DFT code, 6 runs (116 atoms): 180 to 485 s each on 16 vCPUs (AMD EPYC, Intel Xeon).", "levels of the glass in our DFT code, once with HSE06 and twice with dielectric-dependent PBE0, 6 runs (116 atoms): 208 to 313 s each on 16 vCPUs (AMD EPYC).", "melt and quench of the insulator on the channel with PET-MAD, 10 runs (243 atoms): 544 to 1,040 s each on 16 vCPUs (AMD EPYC, Intel Xeon).", "r²SCAN relaxation of the stack in our DFT code, 10 runs (243 atoms): 198 to 669 s each on 16 vCPUs (AMD EPYC, Intel Xeon)."]}